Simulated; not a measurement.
{"property": "capture of carriers at a defect's level", "host": "monoclinic HfO₂", "formula": "HfO2", "space_group": "P2_1/c", "defect": "Ca on a site of Hf next to Ca on a site of Hf", "symbol": "Ca_Hf–Ca_Hf", "level": "(-2/-3)", "method": "Every value is calculated by DFT, and not measured, in our plane-wave PAW DFT code. Each is under its method's name: the screened hybrid HSE06; DD-r²SCAN, which is r²SCAN with a share of 1/ε∞ = 0.22 of unscreened exact exchange; the middle-range hybrid HISS; or plain r²SCAN, whose gap is too narrow. The cell has 144 sites, on r²SCAN's lattice, with one mean-value k-point and smooth cutoffs centred on 510 eV (HSE06 and HISS) and 540 eV (DD-r²SCAN and r²SCAN). Each charge's start came from a search of many sites, shapes and spins in r²SCAN and HSE06, on an earlier build. HSE06 relaxed those starts. To find two states that a downhill path joins, one charge's structure is then given the other charge and relaxed. Each method relaxed both states at those spins, and followed each along the line through the minima, with closed shells kept unpolarised. Lower electronic states were searched for at both minima's structures, and not at the other points. The points take a looser SCF tolerance than the default, which moved a test's energy by under 0.2 meV. Where the carrier leaves its orbital on the defect, the difference of the two curves is extended as a straight line. Levels have Kumagai and Oba's correction (Phys. Rev. B 89, 195205), and count from that method's own band edges. The ions beyond the cell are added, as a second vibration that a point charge displaces, to the relaxation energies, Huang–Rhys factors, light, barriers and cross-sections. Cross-sections follow Alkauskas, Yan and Van de Walle (Phys. Rev. B 90, 075202), on each method's anharmonic curves. All take HSE06's electron–phonon coupling with the bands within 26 meV of the edge, uncorrected for the cell's charge, and a point charge's Sommerfeld factor at HSE06's harmonic mean mass. That analysis is by our own code. There is no spin–orbit coupling, dispersion term, vibrational entropy or narrowing of the gap by vibrations.", "lab_check": {"result": "This kind missed most of the marks that were set before it was compared with measurements. Only its levels passed. The figures are HSE06's, mostly for Si, Ge and GaN, and no gate oxide or silicon nitride was checked.", "levels": "Passed in HSE06 and DD-r²SCAN, and missed in the other two. 55 of 57 were found, and missed by 0.13 eV on average (10% of the gap), and by up to 0.67. DD-r²SCAN's missed by 0.13, HISS's by 0.18 and r²SCAN's by 0.28. Differences within a host missed by 0.14 eV, which is 90% of their mean size, though those over 0.2 eV had the right sign in 93% of pairs. The only three in oxides (Ga₂O₃ and ZnO) were all about 0.4 eV too shallow (34 to 71% of their depth). HSE06's gaps of GaN and AlN are 8% too narrow, and the other hybrids' 5 to 16% too wide. Oxides' gaps may be further off.", "relaxation_energies": "Missed. 20 were too large by 0.17 eV on average (53% of the measured mean), as an offset and not a factor, and the other hybrids' were larger still. In GaN about 0.07 eV of that comes from how the measured ones are defined. Changes within a host were good to 28%, and those over 0.1 eV had the right sign in 96% of pairs. Ten phonon energies were 37% too low, largely as they leave out the ions beyond the cell.", "light": "Missed. All 16 energies were too low, by 0.45 eV on average (17%; DD-r²SCAN's missed by 12% and HISS's by 11%) and by up to 1.3 in ZnO, though changes over 0.2 eV within a host all had the right sign. Ten widths in GaN were within 11% on average, but their order was unreliable.", "cross_sections": "Missed badly. 30 of 44 got a value. The 16 that release under three times their relaxation energy were off by a median factor of 10, and by up to 10⁵. The other 14 were off by a median factor of about 6,000, and by up to 10¹⁰ or more, nearly all too low, as were all 7 at attractive centres.", "barriers": "Missed. The cross-sections' own had a value for only 11, which missed by 0.02 eV on average, or as much as their size. Of the 16 classical barriers on the curves, 8 were under 0.1 eV, and the rest were 0.12 to 2.3 eV. So a high barrier or a small cross-section here doesn't show that the real capture is slow."}, "known_error": "A random sample, of 69 levels of 25 defects, was repeated in HSE06 in a cell about twice as large, at one k-point. In gaps over 2 eV the levels moved by 0.3% of the gap on average, the relaxation energies by 1.5% of their mean and the barriers by 5% of theirs. In narrower gaps those were 1.3%, 7% and 27%, the last mostly in a few cases. Cross-sections typically moved under twofold, but at worst by over 10⁵ (in Ge). By the later, fuller set of those repeats, about one in nine distances between the minima, and one in seven Huang–Rhys factors, moved by 10% or more. Searching 26 crossings in all coordinates changed their barriers by about 20% of their mean, and lowered 5 by over 0.1 eV. In a small cell, VASP's HSE06 repeated 172 sums of the two relaxation energies to 0.3% of their mean in the wider gaps, and to 0.5% in the narrower. In one more it ended in another electronic state, and was 55% higher. A barrier that rests on an extended curve is rough. Searching 61 defects again, with three times the random moves, found a lower state at 7 of their 183 stable charges (4%).", "definitions": "Q is the mass-weighted distance along the straight line from the higher charge's minimum (x = 0) to the lower's (x = 1). A charge's relaxation energy is its energy at the other's structure above its own minimum. Its phonon energy is from the cell's curvature along Q about that minimum, and its Huang–Rhys factor counts the phonons in its relaxation. A barrier on the curves is the least classical energy at which the two states meet, with the carrier at its band's edge. Tunnelling or a crossing off the line can make a real activation energy far lower, and a repulsive centre's field adds to it. Marcus's is (released − λ)²/4λ, for the mean relaxation energy λ, where the two are within twofold. A capture is inverted if it releases more than the final charge's relaxation energy. Light's energies are vertical ones, between the level and that band's edge. They're given where they lie in the gap and both charges keep the carrier on the defect, and don't show that it glows. A width is at half height, for a Gaussian. It takes one vibration along the line for all those in the cell, and so is narrower than they would give wherever soft and stiff ones both take part. A cross-section is for direct capture by many phonons alone, into one final structure, and is the coefficient over √(3kT/m), with the density-of-states mass. It leaves out capture through excited or hydrogen-like states, other vibrations, Auger capture and light, so a real one can be far larger. The carrier is taken to be in its band, though many oxides trap holes by themselves. A host's atom between the sites, with an empty site beside it, has sometimes just swung aside by about 1 Å, with its bonds whole. A small v is a vacancy.", "notes_with_values_in_HSE06_unless_they_name_another_method": ["In this host HSE06 traps a hole with no defect, about 0.11 eV from its band's edge. So a defect binds one only by as much as its level is deeper than that.", "Some of these results are doubtful; see the notes after them."], "band_gap_eV": {"HSE06": 5.72, "DD-r²SCAN": 6.58, "HISS": 6.58, "r²SCAN": 4.59}, "level_above_valence_band_eV": {"HSE06": 1.73, "DD-r²SCAN": 1.95, "HISS": 2.24, "r²SCAN": 0.71}, "distance_between_the_minima_u½Å": {"HSE06": 4.04, "DD-r²SCAN": 4.21, "HISS": 4.41, "r²SCAN": 4.04}, "longest_move_of_an_atom_Å": {"HSE06": 0.54, "DD-r²SCAN": 0.57, "HISS": 0.62, "r²SCAN": 0.51}, "part_of_each_relaxation_energy_from_ions_beyond_the_cell_eV": 0.28, "states": [{"charge": -2, "net_spin_μB": 0, "structure_in_HSE06": "One Ca lies 0.32 Å from a 7-fold site of Hf, with 7 O at 2.14 to 2.52 Å. One Ca lies on a 7-fold site of Hf, with 7 O at 2.18 to 2.84 Å. Those two atoms are 4.06 Å apart. Of the host's other atoms, these have drawn together: O–Hf from 3.57 to 2.69 Å and O–O from 2.53 to 1.48 Å.", "relaxation_energy_eV": {"HSE06": 2.22, "DD-r²SCAN": 2.38, "HISS": 3.01, "r²SCAN": 1.03}, "phonon_energy_meV": {"HSE06": 64, "DD-r²SCAN": 64, "HISS": 68, "r²SCAN": 58}, "Huang_Rhys_factor": {"HSE06": 34.0, "DD-r²SCAN": 36.0, "HISS": 44.0, "r²SCAN": 16.0}}, {"charge": -3, "net_spin_μB": 1, "structure_in_HSE06": "One Ca lies on a 7-fold site of Hf, with 7 O at 2.17 to 2.46 Å. One Ca lies on a 7-fold site of Hf, with 7 O at 2.20 to 2.40 Å. Those two atoms are 3.97 Å apart.", "relaxation_energy_eV": {"HSE06": 4.32, "DD-r²SCAN": 4.5, "HISS": 4.84, "r²SCAN": 3.96}, "phonon_energy_meV": {"HSE06": 35, "DD-r²SCAN": 32, "HISS": 31, "r²SCAN": 32}, "Huang_Rhys_factor": {"HSE06": 120.0, "DD-r²SCAN": 130.0, "HISS": 150.0, "r²SCAN": 120.0}}], "electron_capture": {"reaction": "Ca_Hf–Ca_Hf(-2) + e⁻ → Ca_Hf–Ca_Hf(-3)", "centre": "repulsive", "energy_released_eV": {"HSE06": 3.99, "DD-r²SCAN": 4.63, "HISS": 4.33, "r²SCAN": 3.88}, "barrier_on_the_curves_eV": {"HSE06": 0.01, "DD-r²SCAN": 0.0, "HISS": 0.02, "r²SCAN": 0.0}, "Marcus's_barrier_eV": {"HSE06": 0.04, "DD-r²SCAN": 0.1, "HISS": 0.01}, "emitted_light_eV": {"DD-r²SCAN": 0.13}, "no_cross_section": "No usable electron–phonon coupling was obtained."}, "hole_capture": {"reaction": "Ca_Hf–Ca_Hf(-3) + h⁺ → Ca_Hf–Ca_Hf(-2)", "centre": "attractive", "energy_released_eV": {"HSE06": 1.73, "DD-r²SCAN": 1.95, "HISS": 2.24, "r²SCAN": 0.71}, "barrier_rests_on_an_extended_curve_in": "r²SCAN", "barrier_on_the_curves_eV": {"DD-r²SCAN": 0.08, "r²SCAN": "0.2 to 0.4, by where the extension begins"}, "Marcus's_barrier_eV": {"HSE06": 0.18, "DD-r²SCAN": 0.16, "HISS": 0.18}, "absorbed_light_that_frees_the_carrier_eV": {"DD-r²SCAN": 6.45}, "doubts_on_the_cross_section": "A value over 1.4e-14 cm² passes what s-wave scattering allows at 300 K, so it only shows that the capture is very fast.", "direct_multiphonon_cross_section_at_300_K_cm²": {"HSE06": 3.7e-14, "DD-r²SCAN": 1.2e-13, "HISS": 5.1e-15}, "its_range_among_the_hybrids_in_decades": 1.4, "in_HSE06": {"coupling_eV_per_u½Å": 0.021, "coupling_taken_at": "Ca_Hf–Ca_Hf(-2)", "Sommerfeld_factor_at_300_K": 45.0, "coefficient_at_300_K_cm³_per_s": 2.4e-07, "cross_section_cm²": {"150 K": 2.1e-14, "450 K": 5.3e-14}, "its_activation_energy_near_300_K_eV": 0.03}}, "agreement_between_methods": {"the_level_lies": {"in the gap's lower half": "HSE06, DD-r²SCAN, HISS and r²SCAN"}, "the_lower_barrier_on_the_curves_is": {"the electron's": "HSE06, DD-r²SCAN and HISS"}, "the_electron's_capture_is": {"not inverted": "HSE06, HISS and r²SCAN", "inverted": "DD-r²SCAN"}, "the_hole's_capture_is": {"not inverted": "HSE06, DD-r²SCAN, HISS and r²SCAN"}, "range_of_λ_among_the_hybrids_as_percent_of_its_mean": 18}, "atoms_in_HSE06": {"orbital_that_takes_the_carrier": "By Löwdin's projections at x = 0.4 and one k-point, which can make like atoms differ, it has 49% on O2 (mostly p) and 38% on O13 (mostly p), and 2% on the half of the atoms that is furthest from the defect.", "bonds_and_near_distances_that_change_most_Å_from_-2_to_-3": ["O2–O13 1.476 → 2.225", "O2–Ca2 2.837 → 2.313", "O2–Hf1 2.694 → 2.975", "Hf2–O13 2.406 → 2.148", "O4–Ca1 2.190 → 2.275", "Hf2–O14 2.053 → 2.119"], "columns": "atom | place at x = 0, in Å from the defect's middle | move to x = 1, in Å | moments at x = 0 and 1, in μB | Bader charges likewise", "nearest_atoms": ["Ca1 | -1.45 -1.39 0.28 | 0.00 0.14 -0.11 | 0.00 0.01 | 1.57 1.58", "Ca2 | 1.45 1.39 -0.28 | 0.01 0.01 -0.02 | 0.00 0.03 | 1.60 1.59", "O1 | 0.55 -2.15 0.40 | -0.04 -0.04 0.02 | 0.00 0.00 | -1.37 -1.37", "O2 | -1.18 0.46 -0.79 | 0.46 0.21 0.20 | 0.00 0.67 | -0.71 -0.93", "O3 | 0.22 3.04 0.46 | 0.06 0.08 -0.03 | 0.00 0.01 | -1.36 -1.35", "O4 | -2.67 -2.83 1.40 | 0.04 0.04 -0.03 | 0.00 0.00 | -1.40 -1.40", "O5 | 2.23 -0.08 1.22 | -0.01 -0.01 0.00 | 0.00 0.00 | -1.41 -1.41", "O6 | -2.18 -2.68 -1.41 | 0.02 -0.02 0.01 | 0.00 0.00 | -1.41 -1.41", "O7 | -0.58 -0.38 2.10 | -0.05 -0.07 0.06 | 0.00 0.00 | -1.36 -1.36", "O8 | 0.71 2.12 -2.31 | 0.00 0.00 -0.04 | 0.00 0.01 | -1.36 -1.35", "O9 | 2.63 -0.18 -1.53 | 0.01 0.00 -0.01 | 0.00 0.00 | -1.40 -1.40", "O10 | 3.13 2.65 -1.36 | 0.02 0.00 -0.01 | 0.00 0.00 | -1.41 -1.41", "O11 | 2.66 2.57 1.40 | 0.01 0.00 0.00 | 0.00 0.00 | -1.41 -1.41", "O12 | -3.11 0.05 1.21 | 0.00 0.01 0.00 | 0.00 0.00 | -1.41 -1.41", "O13 | -2.42 0.09 -1.50 | -0.17 -0.09 -0.09 | 0.00 0.23 | -0.81 -1.28", "Hf1 | -3.60 1.52 -0.25 | 0.03 -0.06 -0.06 | 0.00 0.00 | 2.76 2.77", "Hf2 | -3.21 -1.64 -2.97 | 0.01 0.07 0.05 | 0.00 0.01 | 2.75 2.75", "O14 | -3.96 -2.24 -4.79 | 0.01 0.04 -0.01 | 0.00 0.00 | -1.36 -1.37"]}, "curves_in_HSE06": {"columns": "x | Q in u½Å | the cell's energy in eV above its own minimum, of Ca_Hf–Ca_Hf(-2) | of Ca_Hf–Ca_Hf(-3). Brackets mark a point that the curve leaves out, as one charge's electrons are changing their state there or before it, and a dash one that wasn't obtained.", "points": ["-0.44 | -1.77 | 2.664 | –", "-0.35 | -1.40 | 1.451 | –", "-0.25 | -1.00 | 0.633 | –", "-0.16 | -0.66 | 0.251 | (4.751)", "0.00 | 0.00 | 0.000 | 4.036", "0.20 | 0.81 | 0.236 | 2.319", "0.40 | 1.62 | 0.740 | 1.134", "0.60 | 2.42 | 1.280 | 0.445", "0.80 | 3.23 | 1.690 | 0.101", "1.00 | 4.04 | 1.941 | 0.000", "1.23 | 4.97 | (2.111) | 0.113", "1.55 | 6.26 | (2.472) | 0.539", "1.85 | 7.47 | – | 1.645", "2.01 | 8.11 | – | 2.629"]}, "host_crystal": {"primitive_cell_Å": ["5.1136 0.0000 -0.0068", "0.0000 5.1816 0.0000", "-0.8647 0.0000 5.2237"], "supercell_matrix": [[-1, 2, -1], [1, 2, 1], [2, -1, -1]], "nearest_image_Å": 12.4, "means_over_directions_in_r²SCAN": {"optical_permittivity": 4.55, "static_permittivity": 17.6, "mean_longitudinal_optical_phonon_meV": 83}, "masses_of_one_band_and_valley_in_HSE06": {"electron": {"density_of_states": 1.6, "harmonic_mean": 1.3}, "hole": {"density_of_states": 3.1, "harmonic_mean": 2.7}}}, "notes_on_the_results": {"notes_with_values_in_HSE06_unless_they_name_another_method": ["This Ca_Hf–Ca_Hf(-2) lies 0.75 eV above the lowest that was found at that charge, and so is metastable. The level between the two charges' lowest states is at 2.48 eV from the valence band's edge.", "At the other charge's structure Ca_Hf–Ca_Hf(-2) has a lower electronic state than the one whose values are given: by 0.72 eV in HSE06 (net spin 2 μB), 0.92 eV in DD-r²SCAN (net spin 2 μB), 1.04 eV in HISS (net spin 2 μB) and 0.46 eV in r²SCAN (net spin 2 μB).", "Ca_Hf–Ca_Hf(-3) is never the lowest charge (a negative U), by at least 0.40 eV: -2 and -4 are equal at 2.08 eV from the valence band's edge.", "In HISS an atom moves by over 0.6 Å, so one straight vibration describes the change only roughly.", "In r²SCAN the relaxation energy of Ca_Hf–Ca_Hf(-2) is from a calculated point that the curves leave out, where the carrier has partly spread. The extended curve passes above it, at 1.72 eV, since the spreading lowers that point and the extension can overshoot."]}, "run_times": ["HSE06 relaxation and search for lower electronic states in our DFT code, 4 runs (144 atoms): 29 to 46 s each on one H100.", "HSE06 in our DFT code: both charges' relaxations, the points of both curves, and the searches for lower electronic states (144 atoms): 292 s on one H100.", "HSE06 relaxation of the perfect supercell, and band edges in the primitive cell, in our DFT code (144 atoms): 19 s on one H200.", "HSE06 electron–phonon couplings with the band edges in our DFT code (144 atoms): 70 s on one H100.", "DD-r²SCAN in our DFT code: both charges' relaxations, the points of both curves, and the searches for lower electronic states (144 atoms): 358 s on one H100.", "DD-r²SCAN relaxation of the perfect supercell, and band edges in the primitive cell, in our DFT code (144 atoms): 17 s on one H200.", "HISS in our DFT code: both charges' relaxations, the points of both curves, and the searches for lower electronic states (144 atoms): 410 s on one H100.", "HISS relaxation of the perfect supercell, and band edges in the primitive cell, in our DFT code (144 atoms): 49 s on one H200.", "r²SCAN in our DFT code: both charges' relaxations, the points of both curves, and the searches for lower electronic states (144 atoms): 1,556 s on 32 vCPUs (Intel Xeon 6975P-C).", "r²SCAN relaxation of the perfect supercell, and band edges in the primitive cell, in our DFT code (144 atoms): 20 s on 32 vCPUs (AMD EPYC)."]}